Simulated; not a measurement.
{"formula": "RuCuZn6", "space_group": "Cmmm", "property": "Mössbauer parameters", "of": {"nucleus": "99Ru"}, "method": {"name": "r²SCAN", "program": "dft", "known_error": "In our tests its isomer shifts missed 11 measured ones by 0.06 mm/s on average, of a range of 1.9."}, "notes": ["The parameters are for atoms at rest. Velocities are for the γ ray of 89.4 keV. The coupling is eQVzz, for the excited level's tabulated quadrupole moment Q of +231 mb (Stone, IAEA, INDC(NDS)-0833, 2021).", "The isomer shift is against Ru metal, from the density at the nucleus by a straight line that is fitted to the measured shifts of 11 sites. Four of those are complex ions, which we calculated in salts of our own choice. We haven't compared this nucleus's calculated couplings with measured ones."], "structure": {"cell": {"a": 6.493, "b": 8.201, "c": 4.028}, "sites": [["Ru", "2a", 0, 0, 0], ["Cu", "2b", 0.5, 0, 0], ["Zn", "4e", 0.25, 0.25, 0], ["Zn", "4h", 0.2793, 0, 0.5], ["Zn", "4j", 0, 0.2194, 0.5]], "relaxed_in": "r²SCAN", "starting_structure": "a calculated one from the Alexandria database"}, "values": {"sites": {"Ru": {"isomer_shift_mm_per_s": -0.6, "quadrupole_coupling_mm_per_s": -0.25, "Vzz_1e21_V_per_m2": -3.25, "asymmetry": 0.17, "Vzz_axis": "along b"}}}, "ground_state": {"method": "r²SCAN", "program": "dft", "energy_above_hull_meV_per_atom": 67, "magnetic_order": "none"}, "notes_on_the_results": {"notes": ["By Löwdin's projections, Ru's d orbitals hold 8.09 electrons, and dxy + dx²−y² − (dxz + dyz)/2 − dz² is +0.02, with z along the axis of Vzz. These counts move charge from anions to cations, so they compare only between sites with like neighbours, and to about 0.03 electron. A positive imbalance makes Vzz more positive, but uneven p orbitals, which aren't counted, often outweigh it."]}, "run_times": {"this_property": ["r²SCAN single point with electric field gradients, 2 runs (8 atoms): 14 s (1,728 k-points) and 31 s (3,718 k-points) on 16 vCPUs (AMD EPYC).", "r²SCAN single point (8 atoms, 768 k-points): 41 s on 4 vCPUs (AMD EPYC).", "Together these used 15 vCPU-minutes."]}}